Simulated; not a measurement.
{"formula": "Li2SO4", "space_group": "P2_1/c", "property": "phonon spectrum", "method": {"name": "harmonic phonons by finite displacements in r²SCAN", "program": "The DFT code for the forces and phonopy 4.13 for the interpolation, with our own scripts for the force constants and sums", "known_error": "In our tests of r²SCAN on insulators without moments, the highest optical frequency at Γ, without any longitudinal shift, was typically 1.3% from the measured one (91 crystals) and the entropy at 298 K 1.2% (62), with nine in ten within about 6 and 4%, but one soft polar mode was 30% too low."}, "notes": ["The force constants are from frozen waves at 8 distinct wavevectors, on a superlattice that is at least 9 Å across.", "The LO–TO splitting is from Born charges and ε∞ found by perturbation theory with r²SCAN.", "The optical frequencies at Γ are without the shift of the longitudinal modes.", "On a superlattice under 10 Å across the displacements may be off by 5% or more, since it has few of the long waves on which they rest.", "The sums over the modes are given whether or not the crystal survives to each temperature, and leave out anharmonicity and thermal expansion.", "An instability between the calculated wavevectors could be missed, as could a weak one to a uniform strain.", "The Debye temperature is that of a Debye spectrum with the same mean frequency, and can lie far from the usual one, which rests on the sound waves.", "The dispersion's lines are in the reciprocal axes of the conventional cell, and run from Γ up to the wave that doubles the primitive cell. A point with * is interpolated, which is least sure for the lowest branches, and can make a real mode imaginary. At ζ = 0 the longitudinal modes have their shift for that direction. On a superlattice under 10 Å across, a low mode with * can be off by half or more, as one was in our test of HfVGe.", "Wavevectors q are in the reciprocal axes of the conventional cell.", "The remaining notes are on the crystal's structure and ground state.", "The gap in r²SCAN is typically 20 to 30% too narrow, by our tests."], "caution": "The crystal's structure or ground state is in some doubt; see the notes after the results.", "values": {"has_imaginary_modes": false, "highest_frequency_cm-1": 1227, "optical_frequencies_at_gamma_cm-1": [75, 84, 90, 98, 108, 114, 120, 125, 125, 138, 139, 140, 143, 153, 156, 167, 181, 209, 223, 239, 259, 325, 333, 344, 355, 362, 363, 378, 379, 381, 385, 391, 403, 407, 408, 417, 425, 427, 428, 435, 438, 445, 450, 457, 464, 465, 467, 468, 522, 523, 529, 535, 544, 602, 610, 612, 617, 643, 644, 651, 652, 661, 662, 667, 668, 1008, 1009, 1011, 1013, 1101, 1112, 1119, 1123, 1124, 1127, 1134, 1139, 1146, 1185, 1192, 1203], "highest_longitudinal_frequency_at_gamma_cm-1": 1227, "frequencies_at_zone_boundary_cm-1": {"q = (1/2, 0, 0)": [42, 45, 68, 70, 82, 98, 110, 113, 113, 116, 123, 124, 124, 138, 138, 146, 150, 161, 174, 180, 203, 217, 221, 243, 343, 344, 350, 351, 361, 366, 366, 373, 383, 392, 392, 400, 401, 413, 422, 426, 427, 430, 438, 438, 445, 449, 456, 463, 484, 499, 503, 510, 528, 533, 537, 541, 605, 606, 612, 617, 642, 648, 649, 654, 658, 662, 672, 675, 1008, 1010, 1011, 1012, 1119, 1121, 1122, 1124, 1125, 1131, 1138, 1154, 1161, 1201, 1202, 1212], "q = (0, 0, 1/2)": [51, 51, 64, 64, 97, 97, 106, 106, 118, 118, 134, 134, 135, 135, 142, 142, 157, 157, 161, 161, 200, 200, 243, 243, 339, 339, 345, 345, 360, 360, 381, 381, 392, 392, 403, 403, 414, 414, 427, 427, 434, 434, 441, 441, 449, 449, 458, 458, 473, 473, 504, 504, 532, 532, 534, 534, 611, 611, 613, 613, 644, 644, 656, 656, 662, 662, 669, 669, 1008, 1008, 1012, 1012, 1107, 1107, 1124, 1124, 1133, 1133, 1144, 1144, 1177, 1177, 1220, 1220], "q = (1/2, 0, 1/2)": [67, 67, 84, 84, 91, 91, 97, 97, 103, 103, 120, 120, 140, 140, 147, 147, 156, 156, 176, 176, 209, 209, 223, 223, 337, 337, 352, 352, 363, 363, 375, 375, 386, 386, 398, 398, 408, 408, 419, 419, 428, 428, 437, 437, 447, 447, 466, 466, 494, 494, 522, 522, 524, 524, 528, 528, 606, 606, 616, 616, 648, 648, 654, 654, 662, 662, 670, 670, 1010, 1010, 1010, 1010, 1116, 1116, 1126, 1126, 1130, 1130, 1134, 1134, 1191, 1191, 1209, 1209], "q = (1/2, 1/2, 1/2)": [78, 78, 98, 98, 108, 108, 113, 113, 115, 115, 132, 132, 134, 134, 141, 141, 156, 156, 178, 178, 207, 207, 210, 210, 339, 339, 341, 341, 358, 358, 368, 368, 390, 390, 395, 395, 412, 412, 414, 414, 424, 424, 446, 446, 450, 450, 455, 455, 477, 477, 517, 517, 528, 528, 543, 543, 607, 607, 615, 615, 650, 650, 661, 661, 666, 666, 671, 671, 1012, 1012, 1012, 1012, 1114, 1114, 1128, 1128, 1137, 1137, 1143, 1143, 1198, 1198, 1199, 1199], "q = (0, 1/2, 0)": [80, 80, 100, 100, 106, 106, 111, 111, 123, 123, 129, 129, 138, 138, 153, 153, 160, 160, 176, 176, 189, 189, 201, 201, 333, 333, 342, 342, 368, 368, 376, 376, 390, 390, 399, 399, 411, 411, 419, 419, 422, 422, 432, 432, 452, 452, 461, 461, 488, 488, 512, 512, 525, 525, 530, 530, 605, 605, 614, 614, 647, 647, 660, 660, 669, 669, 672, 672, 1011, 1011, 1012, 1012, 1117, 1117, 1129, 1129, 1149, 1149, 1157, 1157, 1167, 1167, 1206, 1206], "q = (1/2, 1/2, 0)": [94, 94, 99, 99, 110, 110, 112, 112, 123, 123, 124, 124, 129, 129, 147, 147, 160, 160, 179, 179, 193, 193, 202, 202, 338, 338, 349, 349, 364, 364, 372, 372, 380, 380, 389, 389, 413, 413, 420, 420, 424, 424, 434, 434, 460, 460, 463, 463, 491, 491, 495, 495, 528, 528, 542, 542, 606, 606, 614, 614, 652, 652, 655, 655, 667, 667, 673, 673, 1010, 1010, 1013, 1013, 1123, 1123, 1129, 1129, 1138, 1138, 1161, 1161, 1167, 1167, 1208, 1208], "q = (0, 1/2, 1/2)": [97, 97, 99, 99, 104, 104, 115, 115, 117, 117, 126, 126, 138, 138, 142, 142, 166, 166, 176, 176, 194, 194, 200, 200, 343, 343, 344, 344, 357, 357, 361, 361, 388, 388, 400, 400, 414, 414, 416, 416, 424, 424, 441, 441, 452, 452, 464, 464, 495, 495, 500, 500, 524, 524, 537, 537, 609, 609, 613, 613, 654, 654, 654, 654, 666, 666, 673, 673, 1010, 1010, 1013, 1013, 1128, 1128, 1130, 1130, 1134, 1134, 1148, 1148, 1176, 1176, 1209, 1209]}, "dispersion_cm-1": {"(ζ, 0, 0)": {"ζ = 0": [0, 0, 0, 75, 84, 90, 98, 108, 114, 120, 125, 125, 138, 139, 140, 143, 153, 156, 167, 181, 209, 223, 239, 259, 325, 333, 344, 362, 363, 367, 379, 381, 382, 388, 391, 403, 407, 408, 420, 425, 427, 428, 436, 438, 445, 457, 460, 464, 467, 468, 519, 522, 523, 529, 535, 544, 604, 610, 612, 617, 644, 651, 652, 655, 661, 667, 667, 668, 1008, 1009, 1011, 1013, 1112, 1119, 1122, 1123, 1127, 1134, 1137, 1146, 1185, 1192, 1203, 1209], "ζ = 1/4*": [26, 28, 54, 73, 90, 97, 98, 99, 114, 120, 123, 127, 135, 137, 140, 143, 153, 166, 167, 179, 206, 219, 229, 252, 331, 337, 350, 358, 358, 366, 377, 377, 383, 390, 391, 400, 405, 411, 423, 423, 425, 429, 436, 443, 446, 446, 462, 465, 474, 479, 509, 520, 528, 531, 534, 543, 605, 608, 610, 617, 643, 648, 653, 655, 659, 662, 670, 673, 1008, 1009, 1011, 1012, 1115, 1120, 1122, 1123, 1127, 1135, 1136, 1147, 1175, 1195, 1207, 1209], "ζ = 1/2": [42, 45, 68, 70, 82, 98, 110, 113, 113, 116, 123, 124, 124, 138, 138, 146, 150, 161, 174, 180, 203, 217, 221, 243, 343, 344, 350, 351, 361, 366, 366, 373, 383, 392, 392, 400, 401, 413, 422, 426, 427, 430, 438, 438, 445, 449, 456, 463, 484, 499, 503, 510, 528, 533, 537, 541, 605, 606, 612, 617, 642, 648, 649, 654, 658, 662, 672, 675, 1008, 1010, 1011, 1012, 1119, 1121, 1122, 1124, 1125, 1131, 1138, 1154, 1161, 1201, 1202, 1212]}, "(0, ζ, 0)": {"ζ = 0": [0, 0, 0, 75, 84, 90, 98, 108, 114, 122, 125, 125, 139, 139, 140, 143, 154, 156, 167, 181, 209, 223, 239, 259, 325, 333, 344, 355, 362, 363, 378, 381, 381, 385, 393, 403, 408, 417, 421, 425, 427, 435, 438, 445, 450, 457, 464, 465, 466, 468, 513, 522, 523, 529, 537, 544, 602, 610, 616, 617, 643, 644, 651, 655, 661, 662, 667, 678, 1008, 1009, 1011, 1013, 1101, 1112, 1119, 1123, 1124, 1133, 1139, 1146, 1184, 1192, 1203, 1222], "ζ = 1/4*": [42, 58, 84, 89, 100, 100, 111, 112, 117, 120, 122, 132, 137, 138, 143, 148, 160, 170, 170, 174, 178, 210, 211, 236, 329, 339, 343, 349, 362, 365, 373, 380, 389, 391, 400, 400, 410, 411, 415, 421, 424, 425, 446, 449, 450, 452, 462, 462, 471, 479, 512, 514, 524, 527, 533, 541, 603, 608, 614, 616, 644, 647, 651, 659, 660, 665, 671, 678, 1009, 1010, 1012, 1013, 1106, 1118, 1126, 1128, 1131, 1138, 1146, 1167, 1173, 1180, 1194, 1219], "ζ = 1/2": [80, 80, 100, 100, 106, 106, 111, 111, 123, 123, 129, 129, 138, 138, 153, 153, 160, 160, 176, 176, 189, 189, 201, 201, 333, 333, 342, 342, 368, 368, 376, 376, 390, 390, 399, 399, 411, 411, 419, 419, 422, 422, 432, 432, 452, 452, 461, 461, 488, 488, 512, 512, 525, 525, 530, 530, 605, 605, 614, 614, 647, 647, 660, 660, 669, 669, 672, 672, 1011, 1011, 1012, 1012, 1117, 1117, 1129, 1129, 1149, 1149, 1157, 1157, 1167, 1167, 1206, 1206]}, "(0, 0, ζ)": {"ζ = 0": [0, 0, 0, 75, 84, 90, 98, 108, 114, 120, 125, 125, 138, 139, 140, 143, 153, 159, 167, 181, 209, 223, 239, 259, 325, 333, 344, 362, 362, 363, 379, 381, 385, 391, 403, 405, 407, 408, 425, 427, 428, 429, 438, 445, 450, 457, 464, 464, 467, 468, 495, 522, 523, 529, 535, 545, 608, 610, 612, 617, 644, 644, 651, 652, 661, 667, 668, 671, 1008, 1009, 1011, 1013, 1104, 1112, 1119, 1123, 1127, 1128, 1134, 1146, 1185, 1192, 1203, 1227], "ζ = 1/4*": [30, 30, 53, 76, 84, 84, 107, 111, 116, 119, 128, 134, 136, 136, 141, 144, 154, 156, 165, 171, 203, 214, 237, 256, 331, 334, 344, 358, 359, 362, 378, 383, 391, 391, 402, 404, 411, 411, 425, 427, 430, 431, 438, 443, 448, 454, 458, 462, 469, 483, 487, 519, 526, 527, 536, 541, 609, 610, 611, 616, 643, 645, 653, 654, 662, 663, 667, 672, 1008, 1008, 1012, 1012, 1104, 1110, 1121, 1126, 1126, 1134, 1137, 1144, 1179, 1187, 1210, 1226], "ζ = 1/2": [51, 51, 64, 64, 97, 97, 106, 106, 118, 118, 134, 134, 135, 135, 142, 142, 157, 157, 161, 161, 200, 200, 243, 243, 339, 339, 345, 345, 360, 360, 381, 381, 392, 392, 403, 403, 414, 414, 427, 427, 434, 434, 441, 441, 449, 449, 458, 458, 473, 473, 504, 504, 532, 532, 534, 534, 611, 611, 613, 613, 644, 644, 656, 656, 662, 662, 669, 669, 1008, 1008, 1012, 1012, 1107, 1107, 1124, 1124, 1133, 1133, 1144, 1144, 1177, 1177, 1220, 1220]}}, "density_of_states": {"bin_width_cm-1": 100, "percent_of_modes": [6, 20, 3, 13, 18, 7, 14, 0, 0, 0, 5, 12, 2]}, "mean_frequency_cm-1": 507, "mean_frequency_by_element_cm-1": {"Li": 405, "S": 691, "O": 512}, "debye_temperature_of_the_mean_frequency_K": 973, "widest_gap_cm-1": 330, "branch_groups": [{"branches": 24, "range_cm-1": [0, 259], "kinetic_energy_percent": {"O": 75, "S": 16}}, {"branches": 32, "range_cm-1": [325, 549], "kinetic_energy_percent": {"Li": 65, "O": 33}}, {"branches": 4, "range_cm-1": [602, 618], "kinetic_energy_percent": {"O": 70, "S": 22}}, {"branches": 8, "range_cm-1": [642, 678], "kinetic_energy_percent": {"O": 75, "S": 18}}, {"branches": 4, "range_cm-1": [1008, 1013], "kinetic_energy_percent": {"O": 99}}, {"branches": 12, "range_cm-1": [1101, 1227], "kinetic_energy_percent": {"O": 55, "S": 44}}], "zero_point_energy_meV_per_atom": 94.3, "vibrational_free_energy_meV_per_atom": {"50 K": 94, "100 K": 93, "200 K": 85, "298 K": 72, "600 K": 1, "1000 K": -144}, "vibrational_entropy_J_per_K_mol_atoms": {"50 K": 1.1, "100 K": 4.0, "200 K": 10.2, "298 K": 15.7, "600 K": 28.9, "1000 K": 40.4}, "isochoric_heat_capacity_J_per_K_mol_atoms": {"50 K": 2.6, "100 K": 6.1, "200 K": 12.0, "298 K": 15.9, "600 K": 21.4, "1000 K": 23.5}, "isochoric_specific_heat_at_298_K_J_per_g_K": 1.01, "mean_on_site_force_constant_N_per_m": {"Li": 73, "S": 1285, "O": 375}, "rms_displacement_along_one_axis_at_298_K_Å": {"Li": 0.124, "S": 0.094, "O": 0.123}, "rms_displacement_along_one_axis_at_0_K_Å": {"Li": 0.084, "S": 0.045, "O": 0.065}, "rms_displacement_by_axis_at_298_K_Å": {"Li": {"a": 0.118, "b": 0.123, "c": 0.127}, "S": {"a": 0.094, "b": 0.091, "c": 0.094}, "O": {"a": 0.121, "b": 0.122, "c": 0.124}}}, "measured": ["The measured heat capacity is 16.8 J/(K·mol of atoms), at 298 K (quoted by the CRC Handbook of Chemistry and Physics, 2000).", "The measured standard entropy is 16.44 J/(K·mol of atoms), at 298 K (quoted by the CRC Handbook of Chemistry and Physics, 2000).", "A measured heat capacity is at constant pressure, and so tends to lie above one at constant volume. It also includes any share of the spins and of the conduction electrons.", "A measured entropy includes any share of the spins and of the conduction electrons, and what expansion adds, which a value at a fixed volume leaves out.", "Measured: heat capacity 118 J/(mol K) (298.15 K, evaluated compilation).", "Measured: heat capacity 117.61 J/(mol K), or 16.801 J/(K·mol of atoms) (alpha, single crystal, 298.15 K).", "Measured: highest zone-centre phonon 1194 cm⁻¹ (Raman).", "Measured: standard entropy 114 J/(mol K), or 16.29 J/(K·mol of atoms) (monoclinic, 298 K).", "Measured: standard entropy 27.5 cal/(mol K), or 16.4 J/(K·mol of atoms) (298 K).", "Measured: standard entropy 115.1 J/(mol K), or 16.44 J/(K·mol of atoms) (298.15 K, evaluated compilation)."], "structure": {"cell": {"a": 8.441, "b": 4.949, "c": 8.208, "beta": 107.82}, "sites": [["Li", "4e", 0.1199, 0.0708, 0.2998], ["Li", "4e", 0.3713, 0.0762, 0.0621], ["S", "4e", 0.248, 0.5649, 0.1866], ["O", "4e", 0.1003, 0.0521, 0.7224], ["O", "4e", 0.2247, 0.6409, 0.6577], ["O", "4e", 0.2718, 0.0646, 0.5335], ["O", "4e", 0.3948, 0.5089, 0.3361]], "relaxed_in": "r²SCAN", "starting_structure": "a measured one from the Crystallography Open Database"}, "ground_state": {"method": "r²SCAN", "program": "dft", "energy_above_hull_meV_per_atom": 0, "magnetic_order": "none"}, "notes_on_the_results": {"notes": ["The zone's boundary is listed only where a wave doubles the cell. The softest mode there has 58% of its kinetic energy on O, 29% on S and 12% on Li, and moves the atoms mostly along b.", "The remaining notes are on the crystal's structure and ground state.", "Only estimates put some other structures of this formula higher, so one may still be lower. They rest partly on a stored DFT result in the DFT code's r²SCAN+rVV10, shifted by a fit to the scale of the DFT code's r²SCAN, and partly on a structure that a learned potential relaxed, and DFT didn't."]}, "run_times": {"this_property": ["r²SCAN single point, 192 runs: from 8 s (28 atoms, 64 k-points) to 31 s (56 atoms, 32 k-points) on 16 vCPUs, summing to 67 min.", "r²SCAN DFPT permittivity and Born charges with their ground state (28 atoms, 32 k-points, further k-points of its own for the field's response): 15 s on 16 vCPUs (AMD EPYC).", "phonopy, phonon spectrum and thermal properties from given force constants (28 atoms): 8 s on 4 vCPUs (AMD EPYC).", "phonopy, phonon density of states from given force constants (28 atoms): 3 s on 4 vCPUs (AMD EPYC).", "phonopy, phonon dispersion from given force constants (28 atoms): 2 s on 4 vCPUs (AMD EPYC).", "Together these used 18 vCPU-hours."]}}